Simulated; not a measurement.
{"formula": "LiCrGe2O6", "space_group": "P2_1/c", "property": "band gap", "method": {"name": "HSE06, without phonons or spin–orbit coupling", "program": "dft", "known_error": "In our tests on 44 magnetic insulators of 3d metals, HSE06 missed the measured gap, mostly an edge of absorption, by 0.7 eV on average, and was usually too wide."}, "notes": ["The least direct gap is taken within one spin.", "HSE06's band edges were sought on its k-mesh, at points where the ground state's bands lie at or near their edges, and where its own levels pointed to a narrower gap. So a place that symmetry doesn't fix is usually taken from those bands, and is only rough.", "Excitations within a partly filled d shell can absorb light far below this gap.", "Coordinates of k are in the reciprocal axes of the conventional cell.", "The remaining notes are on the crystal's structure and ground state.", "r²SCAN+U can choose the wrong magnetic order, or give one to a crystal that really has none."], "caution": "The crystal's structure or ground state is in some doubt; see the notes after the results.", "structure": {"cell": {"a": 9.528, "b": 8.738, "c": 5.349, "beta": 103}, "sites": [["Li", "4e", 0.2439, 0.0097, 0.461], ["Cr", "4e", 0.2486, 0.6593, 0.4599], ["Ge", "4e", 0.0548, 0.1588, 0.8259], ["Ge", "4e", 0.4527, 0.1558, 0.2284], ["O", "4e", 0.1126, 0.1863, 0.1603], ["O", "4e", 0.133, 0.5048, 0.2428], ["O", "4e", 0.1359, 0.6679, 0.7403], ["O", "4e", 0.3575, 0.6667, 0.1823], ["O", "4e", 0.3817, 0.2079, 0.4939], ["O", "4e", 0.3855, 0.5257, 0.6713]], "relaxed_in": "r²SCAN+U (U = 1 eV on Cr)", "starting_structure": "a measured one from the Crystallography Open Database"}, "values": {"band_gap_eV": 4.61, "gap_type": "indirect", "valence_top_at": "near k = (0.5, 0.42, 0)", "conduction_bottom_at": "near k = (0.39, 0, −0.42)", "least_direct_gap_eV": 4.76, "least_direct_gap_at": "near k = (0.36, 0.05, −0.41)", "sizes_of_the_largest_moments_within_atomic_spheres_μB": {"Cr": 2.42}}, "measured": ["Measured: ordered moment 2.33 μB (for Cr)."], "ground_state": {"method": "r²SCAN+U", "program": "dft", "energy_above_hull_meV_per_atom": 29, "band_gap_eV": 3.09, "magnetic_order": "ferromagnetic", "kind_of_order_is_decided_in_this_method": false}, "notes_on_the_results": {"notes": ["Both edges belong to the majority spin.", "The remaining notes are on the crystal's structure and ground state.", "The magnetic order is undecided, since the lowest states are too close to rank with confidence.", "The gap depends on the order: in r²SCAN+U and on the same k-points, another state, with opposed spins and no net moment, has a gap that is 0.13 eV wider."]}, "run_times": {"this_property": ["HSE06 single point with band energies (40 atoms, 16 k-points, bands at 7 k-points, spin-polarised): 72 s on 16 vCPUs (AMD EPYC)."]}}